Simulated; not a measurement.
{"formula": "ZnGe(PO4)2", "space_group": "C2/m", "property": "dielectric response", "method": {"name": "r²SCAN perturbation theory, at 0 K", "program": "dft", "known_error": "In our tests against measurements, in r²SCAN, electronic permittivities of main-group and closed-shell compounds were typically 4% too high (65 crystals), and static ones under 20 were 4% off (85, mostly measured at room temperature)."}, "notes": ["The indices and the reflectance, at normal incidence, hold well below the gap and above the vibrations, and the polarisability is by Clausius and Mossotti's relation. A single permittivity is a mean over directions, and the single index and the reflectance follow from the mean electronic permittivity. The principal indices are listed lowest first, and the birefringence is their spread.", "Tensors have x along a and y in the plane of a and b, and a Born tensor is that of the atom at its site's listed position, with a row for each direction of the field. An element's sites are numbered in the structure's order.", "The listed frequencies are harmonic, at Γ and transverse, with each degenerate set given once. Stability away from Γ wasn't calculated.", "The remaining notes are on the crystal's structure and ground state.", "The gap in r²SCAN is typically 20 to 30% too narrow, by our tests."], "values": {"static_permittivity": 12.5, "electronic_permittivity": 3.05, "ionic_permittivity": 9.44, "refractive_index": 1.75, "principal_refractive_indices": [1.727, 1.743, 1.767], "birefringence": 0.04, "reflectance_below_the_gap": 0.074, "electronic_polarisability_Å3_per_formula_unit": 12.5, "static_permittivity_tensor": [[6.57, 0, -1.33], [0, 16.8, 0], [-1.33, 0, 14.1]], "electronic_permittivity_tensor": [[3.09, 0, 0.06], [0, 3.04, 0], [0.06, 0, 3.02]], "born_charges_e": [{"site": "Zn", "mean": 2.41, "tensor": [[2.46, 0, -0.26], [0, 2.0, 0], [0.28, 0, 2.77]]}, {"site": "Ge", "mean": 4.25, "tensor": [[4.31, 0, 0.65], [0, 4.46, 0], [-0.49, 0, 3.99]]}, {"site": "P", "mean": 3.78, "tensor": [[3.86, 0, -0.1], [0, 4.13, 0], [0.33, 0, 3.34]]}, {"site": "O1", "mean": -1.72, "tensor": [[-2.37, 0, 0.8], [0, -1.15, 0], [0.66, 0, -1.65]]}, {"site": "O2", "mean": -1.58, "tensor": [[-1.78, 0, -0.6], [0, -1.08, 0], [-0.64, 0, -1.87]]}, {"site": "O3", "mean": -1.9, "tensor": [[-1.55, -0.84, -0.15], [-0.84, -2.56, -0.23], [-0.12, -0.29, -1.6]]}], "infrared_active_frequencies_cm-1": [56, 103, 189, 194, 265, 291, 297, 368, 444, 482, 506, 545, 551, 675, 918, 959, 1068, 1157], "permittivity_that_each_adds": [2.51, 3.01, 0.24, 0.29, 0.44, 0.94, 0.27, 0.3, 0.23, 0.03, 0.12, 0.01, 0.13, 0.12, 0.38, 0.11, 0.17, 0.14], "other_optical_frequencies_cm-1": [180, 207, 269, 295, 338, 437, 463, 489, 552, 555, 676, 889, 951, 1045, 1201], "highest_polar_longitudinal_frequency_cm-1": 1248}, "structure": {"cell": {"a": 7.712, "b": 5.146, "c": 6.493, "beta": 93.41}, "sites": [["Zn", "2a", 0, 0, 0], ["Ge", "2c", 0, 0, 0.5], ["P", "4i", 0.3428, 0, 0.2716], ["O", "4i", 0.2322, 0, 0.4594], ["O", "4i", 0.2429, 0, 0.0668], ["O", "8j", 0.0374, 0.2541, 0.7135]], "relaxed_in": "r²SCAN", "starting_structure": "a calculated one, made by putting other elements into a structure from the Materials Project or the Crystallography Open Database and relaxing it with the learned potential PET-OMat"}, "ground_state": {"method": "r²SCAN", "program": "dft", "energy_above_hull_meV_per_atom": 23, "magnetic_order": "none"}, "notes_on_the_results": {"notes": ["Of the 9.44 that the ions add to the mean permittivity, 3.01 comes from the vibration at 103 cm⁻¹ (kinetic energy 73% Zn and 16% O), 2.51 from that at 56 cm⁻¹ (78% Zn and 11% Ge) and 0.94 from that at 291 cm⁻¹ (61% O and 38% Ge). The polar vibrations' mean frequency, weighted by what each adds and taken over inverse squares, is 92 cm⁻¹.", "The lowest optical vibration's kinetic energy is 78% Zn and 11% Ge, and the highest one's 59% O and 41% P.", "The structure's symmetry forbids piezoelectricity."]}, "run_times": {"this_property": ["r²SCAN DFPT Γ-point phonons, permittivity and Born charges with their ground state (12 atoms, 75 k-points, further k-points of its own for the field's response): 23 s on 16 vCPUs (AMD EPYC)."]}}